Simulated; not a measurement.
{"formula": "Mg2Rh4Ga3", "space_group": "C2/m", "property": "plasma frequency and Fermi velocity", "method": {"name": "r²SCAN", "program": "The DFT code and BoltzTraP2 26.3.1", "known_error": "In our tests on 28 metals, its plasma frequencies missed the measured ones by 13% in the median and were mostly too high, most of all in the magnets Fe and FeSn, at 1.7 and 2.6 times the measured."}, "notes": ["BoltzTraP2 interpolated the bands from 1145 irreducible k-points. The sums over the Fermi surface are at 300 K, without spin–orbit coupling. The plasma frequency is Drude's, unscreened. All electrons are taken to have one mean free path λ, which isn't calculated. Correlations that make electrons heavier are left out."], "values": {"plasma_frequency_eV": 4.61, "rms_fermi_velocity_1e5_m_per_s": 6.47, "resistivity_times_mean_free_path_1e-16_ohm_m2": 15.8, "lowest_plasma_frequency_eV": 2.53, "highest_plasma_frequency_eV": 5.63, "resistivity_times_mean_free_path_along_best_axis_1e-16_ohm_m2": 11.2, "resistivity_times_mean_free_path_along_worst_axis_1e-16_ohm_m2": 45.5}, "structure": {"cell": {"a": 7.539, "b": 4.318, "c": 8.22, "beta": 98.6}, "sites": [["Mg", "4i", 0.3737, 0, 0.2247], ["Rh", "4i", 0.0579, 0, 0.3257], ["Rh", "4i", 0.3158, 0, 0.8997], ["Ga", "2a", 0, 0, 0], ["Ga", "4i", 0.2601, 0, 0.596]], "relaxed_in": "r²SCAN", "starting_structure": "a calculated one from the Alexandria database"}, "ground_state": {"method": "r²SCAN", "program": "dft", "energy_above_hull_meV_per_atom": 57, "magnetic_order": "none"}, "notes_on_the_results": {"notes": ["The plasma frequency is 5.63 eV along b, 5.05 along a and 2.53 normal to the ab plane, with a root mean square of 4.61. On their own k-mesh, these sums have 0.28 states per eV and atom at the Fermi level.", "The resistivity times λ is 11.2 × 10⁻¹⁶ Ω m² along b, 12.8 at 4° from a and 45.5 at 4° from the normal to the ab plane, with a harmonic mean of 15.8."]}, "run_times": {"this_property": ["r²SCAN single point with band energies, 5 runs (9 atoms, 324 k-points): from 10 s (bands at 320 k-points) to 29 s (bands at 1,145 k-points) on 16 vCPUs (AMD EPYC), summing to 81 s.", "BoltzTraP2, band interpolation and Boltzmann transport, 3 runs (9 atoms, 5 bands): from 7 s (164 irreducible k-points) to 9 s (1,145 irreducible k-points) on 4 vCPUs (AMD EPYC), summing to 23 s.", "Together these used 23 vCPU-minutes."]}}